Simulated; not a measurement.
{"formula": "W2RhB2", "space_group": "P4/mbm", "property": "orbital make-up of the electronic states", "method": {"name": "r²SCAN, with Löwdin's projections of the states", "program": "our DFT code", "known_error": "In our tests on 61 crystals, our DFT code and VASP agreed within 0.05 eV on a centre and 1 point on a share nine times in ten, but another choice of orbitals often changes a share by 10 to 60% of itself, and typically moves a centre by 0.1 eV, or by 0.3 for an early metal's d and 0.7 for a metal's p."}, "notes": ["Our DFT code projects the states on free atoms' orbitals, made orthogonal by Löwdin's method, and our own script averages over energy, so counts and shares are approximate.", "A shell's centre is the mean energy of the middle 80% of its filled states, over all its element's atoms, and its marks are the means around their 10% and 90% points. Its count includes its share of the bonds, so a formally empty shell has one too.", "Energies are from the Fermi level, and states are counted down to −12 eV, or −17 for W 5d and B 2p. A shell may have gaps between its marks, so its centre is a mean and needn't be a level. Weight in a distant band can pull a mark far out, and the centre too.", "Densities of states are of both spins, and are converged to about 5%, except beside narrow peaks and in dips. Those at the Fermi level are averaged over about 0.1 eV, so beside a steep edge they take in its tail.", "The rest of the states lies in shells that aren't named, such as most elements' outer s, or in no orbital, as between the atoms. Most metals' empty p shells aren't projected on, so their neighbours' counts and shares take in part of that weight.", "These states are calculated without spin–orbit coupling, which would split W 5d."], "caution": "The crystal's structure or ground state is in some doubt; see the notes after the results.", "values": {"filled_shells": {"W 5d": {"electrons_per_atom": 4.8, "centre_eV": -3.63, "lower_mark_eV": -7.5, "upper_mark_eV": -0.6}, "Rh 4d": {"electrons_per_atom": 8.0, "centre_eV": -4.13, "lower_mark_eV": -6.8, "upper_mark_eV": -1.5}, "B 2p": {"electrons_per_atom": 2.6, "centre_eV": -5.12, "lower_mark_eV": -8.8, "upper_mark_eV": -2.1}}, "states_at_the_fermi_level_per_eV_per_atom": 0.33, "mean_states_per_eV_per_atom_in_ranges_from_the_fermi_level": {"−1.5 to 0 eV": 0.46, "−0.3 to 0 eV": 0.35, "0 to 0.3 eV": 0.44, "0 to 1.5 eV": 0.48}, "shares_at_the_fermi_level_percent": {"W 5d": 67, "Rh 4d": 23, "B 2p": 5, "the rest": 4}, "states_at_the_fermi_level_per_eV_per_atom_of_its_element": {"W 5d": 0.56, "Rh 4d": 0.39, "B 2p": 0.041}}, "structure": {"cell": {"a": 5.536, "c": 3.635}, "sites": [["W", "4g", 0.1697, 0.6697, 0], ["Rh", "2b", 0, 0, 0.5], ["B", "4h", 0.385, 0.885, 0.5]], "relaxed_in": "r²SCAN", "starting_structure": "a calculated one from the Alexandria database"}, "ground_state": {"method": "r²SCAN", "program": "our DFT code", "energy_above_hull_meV_per_atom": 83, "magnetic_order": "none"}, "notes_on_the_results": {"notes": ["Within 1.5 eV of the Fermi level the density of states, per eV and atom and averaged over about 0.1 eV, is highest (0.63) at −0.55 eV. Within 1.5 eV of the Fermi level it is lowest (0.32) at −0.05 eV.", "The remaining notes are on the crystal's structure and ground state.", "Another structure of this formula, one built by analogy with a form of W₂CoB₂, in space group Immm, lies 73 meV per atom below the crystal."]}, "run_times": {"this_property": ["Our DFT code, r²SCAN single point with density of states (10 atoms, 490 k-points, 2,592-point k-mesh for the density of states): 15 s on 16 vCPUs (Intel Xeon)."]}}